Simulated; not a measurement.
{"formula": "NiSb2F8", "space_group": "C2/c", "property": "dielectric response", "method": {"name": "r²SCAN+U (U = 2.4 eV on Ni) finite displacements for the vibrations and the Born charges, by forces and Berry phases, and HSE06 perturbation theory for the electronic permittivity, at 0 K, in its magnetic order", "program": "dft", "known_error": "In our tests of this method on magnetic insulators in which HSE06 gave a value, most of them with a U, the electronic permittivity was typically 5% from the measured one (12 crystals, whose mean errors reached 10%), and the static one typically 7% (15, many measured at room temperature, whose mean errors reached 21%)."}, "notes": ["Perturbation theory here doesn't take r²SCAN with spin, so the electronic permittivity is HSE06's, on the same structure.", "The indices and the reflectance, at normal incidence, hold well below the gap and above the vibrations, and the polarisability is by Clausius and Mossotti's relation. A single permittivity is a mean over directions, and the single index and the reflectance follow from the mean electronic permittivity. The principal indices are listed lowest first, and the birefringence is their spread.", "Tensors have x along a and y in the plane of a and b, and a Born tensor is that of the atom at its site's listed position, with a row for each direction of the field. An element's sites are numbered in the structure's order.", "The listed frequencies are harmonic, at Γ and transverse, with each degenerate set given once. Stability away from Γ wasn't calculated.", "The values leave out spin–orbit coupling.", "The remaining notes are on the crystal's structure and ground state.", "In our tests on five chlorides and bromides, the gap in r²SCAN with a U was up to 1.5 eV too narrow. We have tested no fluoride, whose gap may be several eV too narrow.", "r²SCAN+U can choose the wrong magnetic order, or give one to a crystal that really has none."], "structure": {"cell": {"a": 11.448, "b": 8.098, "c": 9.569, "beta": 121.41}, "sites": [["Ni", "4e", 0, 0.1654, 0.25], ["Sb", "8f", 0.2243, 0.0486, 0.6448], ["F", "8f", 0.0856, 0.145, 0.1165], ["F", "8f", 0.1306, 0.3371, 0.3963], ["F", "8f", 0.1418, 0.0029, 0.9082], ["F", "8f", 0.1519, 0.3688, 0.7866]], "relaxed_in": "r²SCAN+U (U = 2.4 eV on Ni)", "starting_structure": "a calculated one from the Alexandria database"}, "values": {"static_permittivity": 6.13, "electronic_permittivity": 2.29, "ionic_permittivity": 3.83, "refractive_index": 1.51, "principal_refractive_indices": [1.507, 1.508, 1.529], "birefringence": 0.022, "reflectance_below_the_gap": 0.042, "electronic_polarisability_Å3_per_formula_unit": 13.6, "static_permittivity_tensor": [[7.17, 0, 0.11], [0, 5.97, 0], [0.11, 0, 5.23]], "electronic_permittivity_tensor": [[2.34, 0, 0], [0, 2.27, 0], [0, 0, 2.27]], "born_charges_e": [{"site": "Ni", "mean": 2.18, "tensor": [[2.42, 0, 0.18], [0, 1.87, 0], [0.27, 0, 2.25]]}, {"site": "Sb", "mean": 3.34, "tensor": [[3.63, 0.95, -0.12], [0.9, 3.46, -0.13], [-0.17, -0.13, 2.93]]}, {"site": "F1", "mean": -1.25, "tensor": [[-1.67, 0.81, -0.03], [0.67, -1.32, -0.08], [0.09, -0.17, -0.77]]}, {"site": "F2", "mean": -1.21, "tensor": [[-1.7, -0.71, 0.04], [-0.93, -1.17, 0.03], [-0.01, -0.06, -0.78]]}, {"site": "F3", "mean": -1.1, "tensor": [[-0.69, -0.09, 0.09], [-0.09, -0.63, 0], [0.16, 0.05, -2.0]]}, {"site": "F4", "mean": -0.86, "tensor": [[-0.78, -0.29, -0.07], [-0.35, -1.28, -0.26], [-0.21, -0.44, -0.51]]}], "infrared_active_frequencies_cm-1": [45, 54, 81, 85, 91, 94, 116, 141, 149, 154, 195, 203, 215, 231, 237, 240, 263, 268, 316, 320, 347, 355, 381, 405, 423, 471, 476, 528, 615, 630], "permittivity_that_each_adds": [0.02, 0.02, 0.03, 0.39, 0.41, 0.01, 0.22, 0.15, 0.02, 0.04, 0.12, 0.04, 0.17, 0.24, 0.22, 0.06, 0.41, 0.62, 0.01, 0.01, 0.0, 0.08, 0.09, 0.13, 0.13, 0.14, 0.01, 0.0, 0.05, 0.02], "other_optical_frequencies_cm-1": [30, 37, 49, 60, 69, 73, 106, 109, 129, 133, 144, 151, 162, 194, 202, 224, 235, 259, 271, 279, 296, 304, 312, 333, 360, 380, 397, 433, 433, 489, 508, 617, 634], "highest_polar_longitudinal_frequency_cm-1": 643}, "ground_state": {"method": "r²SCAN+U", "program": "dft", "energy_above_hull_meV_per_atom": 62, "magnetic_order": "antiferromagnetic"}, "notes_on_the_results": {"notes": ["Of the 3.83 that the ions add to the mean permittivity, 0.62 comes from the vibration at 268 cm⁻¹ (kinetic energy 64% F and 28% Sb), 0.41 from that at 263 cm⁻¹ (77% F and 23% Sb) and 0.41 from that at 91 cm⁻¹ (87% F and 11% Sb). The lowest vibration that adds 0.1 or more is at 85 cm⁻¹ (76% F and 22% Sb), and adds 0.39. The polar vibrations' mean frequency, weighted by what each adds and taken over inverse squares, is 151 cm⁻¹. That leaves out those under 85 cm⁻¹, which together add only 0.06.", "The lowest optical vibration's kinetic energy is 58% Sb and 39% F, and the highest one's 86% F and 14% Sb.", "The structure's symmetry forbids piezoelectricity.", "For comparison, the crystal was relaxed again and calculated wholly in PBEsol, with a U of 6.2 eV on Ni. Its volume there is 1.0% larger. Its gap on the k-mesh is then 4.16 eV. That gives a mean electronic permittivity of 2.50 and a static one of 7.85, with the lowest vibration at 39 cm⁻¹. That relaxation, and any run in PBEsol with phonons or Berry phases, count in this record's times, but not in its values."]}, "run_times": {"this_property": ["r²SCAN+U finite-difference Γ-point phonons with their ground state (22 atoms, 36 k-points, spin-polarised): 12 min on 16 vCPUs (AMD EPYC).", "r²SCAN+U single point with Berry-phase polarisation, 34 runs (22 atoms, 4×4×4 k-mesh, spin-polarised): 20 to 47 s each on 16 vCPUs, summing to 19 min.", "HSE06 single point (22 atoms, 9 k-points, spin-polarised): 35 s on 16 vCPUs (AMD EPYC).", "HSE06 DFPT permittivity and Born charges with their ground state (22 atoms, 9 k-points, further k-points of its own for the field's response, spin-polarised): 2.5 min on 32 vCPUs (AMD EPYC).", "PBEsol+U single point (22 atoms, 36 k-points, spin-polarised): 37 s on 4 vCPUs (Intel Xeon).", "PBEsol+U single point (22 atoms, 120 k-points, spin-polarised): 30 s on 16 vCPUs (Intel Xeon).", "PBEsol+U relaxation (22 atoms, 36 k-points, spin-polarised, 9 steps): 31 s on 16 vCPUs (Intel Xeon).", "PBEsol+U single point with band energies, 2 runs (22 atoms, 120 k-points, spin-polarised): 51 s (bands at 72 k-points) and 58 s (bands at 20 k-points) on 16 vCPUs.", "PBEsol+U DFPT Γ-point phonons, permittivity and Born charges with their ground state (22 atoms, 36 k-points, further k-points of its own for the field's response, spin-polarised): 2.5 min on 16 vCPUs (AMD EPYC).", "Together these used 11 vCPU-hours."]}}